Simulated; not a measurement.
{"formula": "NaGaSn2Br6", "space_group": "R3", "property": "relaxed structure and formation energy", "method": {"name": "r²SCAN+rVV10", "program": "dft"}, "notes": ["A learned potential took the relaxation's first steps, and DFT finished it. No distortion of lower symmetry was looked for, except any that an order of spins or orbitals brings, so the crystal may be unstable against one.", "The values with spin–orbit coupling rest on a further run, with no atom moved. All the others leave it out.", "The hull is built from a list of measured and predicted phases of these elements, in the same method. Most of those were relaxed by a learned potential and then loosely by DFT, which in a few left the potential's cell as it was.", "A label such as Sn1 counts that element's sites, in the structure's order.", "Our list of phases has no other structure of this formula, so none was compared.", "The gap of a halide in r²SCAN+rVV10 is typically 25 to 35% too narrow, by our tests.", "With spin–orbit coupling a gap in r²SCAN+rVV10 is usually too narrow, so it needn't be nearer the real one than the gap without."], "structure": {"cell": {"a": 7.789, "c": 19.247}, "sites": [["Na", "3a", 0, 0, 0], ["Ga", "3a", 0, 0, 0.4898], ["Sn", "3a", 0, 0, 0.199], ["Sn", "3a", 0, 0, 0.6917], ["Br", "9b", 0.0234, 0.2999, 0.6019], ["Br", "9b", 0.0644, 0.69, 0.7747]], "relaxed_in": "r²SCAN+rVV10", "before_relaxation": {"source": "a calculated one from the Alexandria database", "space_group": "R3", "cell": {"a": 7.754, "c": 20.563}, "sites": [["Na", "3a", 0, 0, 0], ["Ga", "3a", 0, 0, 0.4992], ["Sn", "3a", 0, 0, 0.1906], ["Sn", "3a", 0, 0, 0.6901], ["Br", "9b", 0.0009, 0.2981, 0.6052], ["Br", "9b", 0.0529, 0.6847, 0.7706]]}}, "values": {"formation_energy_eV_per_atom": -0.911, "energy_above_hull_meV_per_atom": 93, "cohesive_energy_eV_per_atom": 2.91, "band_gap_eV": 2.63, "gap_is_direct": false, "least_direct_gap_eV": 2.67, "density_g_per_cm3": 3.99, "volume_Å3_per_atom": 33.7, "magnetic_order": "none", "formation_energy_with_spin_orbit_eV_per_atom": -0.903, "band_gap_with_spin_orbit_eV": 2.41, "least_direct_gap_with_spin_orbit_eV": 2.44, "dimensions_of_bonding": 3, "is_polar": true, "nearest_neighbours_Å": {"Sn–Br": 2.81, "Na–Br": 2.94, "Ga–Br": 3.09}, "neighbours": {"Na": "6 Br (3 at 2.94 and 3 at 3.02 Å) [NaBr₆ octahedron, angles 78 to 103°]", "Ga": "6 Br (3 at 3.09 and 3 at 3.12 Å) [GaBr₆ octahedron, angles 77 to 111°]", "Sn1": "6 Br (3 at 2.81 and 3 at 3.21 Å)", "Sn2": "6 Br (3 at 2.84 and 3 at 3.14 Å)", "Br1": "2 Sn at 2.84 and 3.21 Å, 1 Na at 2.94 Å and 1 Ga at 3.12 Å", "Br2": "2 Sn at 2.81 and 3.14 Å, 1 Na at 3.02 Å and 1 Ga at 3.09 Å"}, "shortest_distances_of_other_pairs_Å": {"Na–Sn": 3.83, "Ga–Sn": 3.89}, "lowest_mixture_of_other_formulas": [{"formula": "NaGaBr3", "space_group": "P2_1/m", "share_of_atoms": 0.5, "formation_energy_eV_per_atom": -1.26, "structure_is_by_analogy": true}, {"formula": "SnBr2", "space_group": "Pnma", "share_of_atoms": 0.45, "formation_energy_eV_per_atom": -0.832, "structure_is_from": "the Materials Project"}, {"formula": "Sn", "share_of_atoms": 0.05}], "energy_above_that_mixture_meV_per_atom": 93}, "notes_on_the_results": {"notes": ["Through its 6 Br, Na shares a face with 1 Sn, edges with 3 Sn, and corners with 6 Ga and 3 Sn. Through its 6 Br, Ga shares a face with 1 Sn, edges with 3 Sn, and corners with 6 Na and 3 Sn. Through its 6 Br, Sn1 shares a face with 1 Na, edges with 3 Ga, and corners with 3 Na and 6 Sn (Sn–Br–Sn 128 to 141°). Through its 6 Br, Sn2 shares a face with 1 Ga, edges with 3 Na, and corners with 3 Ga and 6 Sn (Sn–Br–Sn 128 to 141°).", "The formation energy is relative to bcc Na, α-Ga, grey Sn and solid Br₂.", "No moments survive from a start with parallel spins.", "The band gap is indirect, from Γ to a point near k = (0.07, 0.19, 0.39). At their nearest, the two edges' k-points lie 0.25 Å⁻¹ apart. The least direct gap lies at a point near k = (0, 0, 0.17). Here k is in the reciprocal axes of the conventional cell."], "on_the_method": {"known_error": "On compounds with a large volume per atom in our tests, it missed measured formation enthalpies by 0.06 eV per atom and volumes by 1.7% on average. Its competing phases and elements may have used any of our builds. Put on one zero, their energies agreed within 0.13 meV per atom in nine of ten, but about one magnetic run in fifty ended in another state."}}, "run_times": {"relaxation_and_ground_state": ["The learned potential PET-MAD, first guess at the structure, which DFT may not use (10 atoms): 12 s on 4 vCPUs (AMD EPYC).", "r²SCAN+rVV10 single point, 2 runs (10 atoms): 8 s (16 k-points) and 15 s (3×3×3 k-mesh, spin-polarised) on 4 vCPUs (Intel Xeon).", "r²SCAN+rVV10 relaxation (10 atoms, 3×3×3 k-mesh, 10 steps): 28 s on 4 vCPUs (Intel Xeon).", "r²SCAN+rVV10 relaxation (10 atoms, 5×5×5 k-mesh, 2 steps): 8 s on 16 vCPUs (Intel Xeon).", "r²SCAN+rVV10 single point with band energies (10 atoms, 3×3×3 k-mesh, bands at 47 k-points): 9 s on 16 vCPUs (Intel Xeon).", "r²SCAN+rVV10 single point with band energies, 2 runs (10 atoms, 3×3×3 k-mesh): 15 s (bands at 18 k-points) and 18 s (bands at 7 k-points) on 4 vCPUs (Intel Xeon).", "r²SCAN+rVV10+SOC single point with band energies, 2 runs (10 atoms, 16 k-points): 10 s (bands at 11 k-points) and 16 s (with a search for the band edges over many further k-points) on 16 vCPUs (Intel Xeon).", "Together these used 18 vCPU-minutes."]}}